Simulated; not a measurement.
{"title": "First ligand exchange, on hydroxylated α-Al₂O₃(0001), with 15.3 bridging OH per nm²: SnMe(NMe₂)₃ binds at O–H and loses NMe₂ as HNMe₂", "sort": "first ligand exchange", "process": "Steps of this sort occur in a precursor's half-cycle of atomic layer deposition. These molecules and this surface are one of many combinations that were calculated for comparison, and need not be a working process.", "equation": "O–H* + SnMe(NMe₂)₃ → O–SnMe(NMe₂)₂* + HNMe₂", "notation": "A star marks what is bound to the surface. Me is methyl and NMe₂ is dimethylamido.", "surface": "hydroxylated α-Al₂O₃(0001), with 15.3 bridging OH per nm²", "molecules": ["SnMe(NMe₂)₃, tris(dimethylamido)(methyl)tin", "HNMe₂, dimethylamine"], "series": [{"series": "on several surfaces: SnMe(NMe₂)₃ binds at X–H and loses NMe₂ as HNMe₂", "what_changes": "the surface", "here": "hydroxylated α-Al₂O₃(0001), with 15.3 bridging OH per nm²"}, {"series": "on hydroxylated α-Al₂O₃(0001), with 15.3 bridging OH per nm²: MMe(NMe₂)₃ binds at O–H and loses NMe₂ as HNMe₂", "what_changes": "the central atom M", "here": "Sn"}, {"series": "on hydroxylated α-Al₂O₃(0001), with 15.3 bridging OH per nm²: a precursor of Sn binds at O–H and loses NMe₂ as HNMe₂", "what_changes": "the rest of the precursor", "here": "SnMe(NMe₂)₃"}], "method": {"slab": "The slab was cut from the bulk crystal, with 4 Al–O₃–Al layers, of which the lowest is held. Each outer Al was replaced by three H. Its back is bare and relaxed. The cell has r²SCAN+rVV10's own lattice constants. For this record DFT relaxed all but the 35 held atoms of the slab's 154 (Al₄₉H₂₁O₈₄), in a periodic cell of 12.58 by 12.58 Å at 120° (1.37 nm²) that is 27.5 Å high. Any DFT that went into making the slab beforehand, as for its lattice constants, was done in our DFT code, another plane-wave PAW code.", "dft": "Plane-wave PAW DFT in VASP 6.6.1, with a cutoff of 500 eV, the Γ point alone, Gaussian smearing of 0.01 eV and a dipole correction. Each gas is one molecule in a box, at the same cutoff. The PAW datasets are VASP's Al, C_GW_new, H_GW, N_GW_new, O_GW_new and Sn_d, whose projectors are applied in real space on slabs. Structures were converged on r²SCAN+rVV10's own forces, to 0.03 eV/Å unless a doubt says otherwise, by our optimiser, in which a learned potential only chooses the next point. Each energy is then a single point from a fresh start, with its total moment held at a whole number. Where a closed shell on a slab had orbitals that polarise easily, or a narrow gap, a start with opposed moments was tried too, and a triplet if that won, if the gap was narrow or, in r²SCAN+rVV10, if one atom had filled and empty levels close together. A molecule with a small gap was tried at other total moments. Other methods began from r²SCAN+rVV10's moments, and on a slab kept an open shell's total. The lowest state is given, and that search can miss a lower one. The values in HSE06-D3(BJ), rev-vdW-DF2 and RPBE are such single points on r²SCAN+rVV10's structures, and not those methods' own minima or saddles. RPBE has no dispersion term, so can put a state that dispersion binds, as it does a large adsorbed molecule, far too high. Short launches in RPBE start each run, seed its spins, and print the charges of r²SCAN+rVV10's orbitals, which they then hold still. Their energies and forces, of which VASP can warn, aren't used.", "search": "Paths were searched with the potential PET-MAD (PET-MAD-S 1.6, learned from r²SCAN without spin), with D3(BJ) added. From 28 choices of reacting atoms it relaxed 224 poses with the bonds half made, tried to climb from 34 of them to saddles, and drove the bonds from 20 other starts, and found 28 paths, repeats included. The choices were of these sorts: at an OH bonded to two Al, with that group's own hydrogen; at an OH bonded to two Al, with the proton of a neighbour, an OH bonded to two Al; at an OH bonded to two Al, with that group's own hydrogen, from a start that also touches an OH bonded to two Al. A second learned potential made 192 further searches for saddles and relaxed 200 poses of the adsorbed gas. 7 of the lowest paths were then tried in DFT. The record gives one that runs downhill from the gas if there is one, and otherwise the lowest, preferring those without side reactions. Each saddle has a negative curvature in DFT, and was followed down on both sides. A lower path, or another reaction altogether, may exist. Any barrier between the gas and the path's start wasn't searched for in DFT.", "zero_point_terms": "They are harmonic, from the vibrations of 14 atoms at and around the reacting bonds, with all the others held. Each is for r²SCAN+rVV10's own states, and needn't suit a method whose value is between others. None is given for a value whose free molecule isn't wholly among those atoms. DFT's are from central differences of 0.03 Å, which soften the turning of an X–H, so that a free H₂'s or HF's reads up to about 200i cm⁻¹. "}, "known_errors": ["This sort of step missed our check against measurements. Against 4 measured apparent activation energies, of silanes with silica's OH and of water with Al–CH₃, with zero-point terms added, r²SCAN+rVV10 was off by 0.27 eV on average (31% of their mean size), and too low in 2. On the same structures the error was 0.26 eV (30%) in HSE06-D3(BJ), 0.28 eV (33%) in rev-vdW-DF2, 0.48 eV (56%) in RPBE. Of 5 differences over 0.3 eV between those cases, r²SCAN+rVV10 had the right sign in 3, and was off by 0.45 eV (55%) on average. One reference was measured in supercritical CO₂, and one is our slope through two measured rates. No barrier of a metal precursor, or on a nitride, was checked. As a rough test of energies, one molecule's ligand exchanges in r²SCAN+rVV10 released this share of a whole cycle's measured heat, which includes the film's condensation: 72% for Al₂O₃. These checks, and any counts of repeated searches, are from calculations in our DFT code, another code. On our DFT code's structures for 81 cases, VASP's barriers and energies differed from that code's by a mean 0.016 eV in r²SCAN+rVV10 (1.4% of their mean size), by 0.009 eV or less in HSE06-D3(BJ) and RPBE (under 1%), and by 0.031 eV in rev-vdW-DF2 (3%). In the 38 quickest of 64 cases that were repeated whole, r²SCAN+rVV10's values differed by a median 0.013 eV (1%). But three of those searches ended with another path or site, and had values up to fourfold, or 1.5 eV, apart.", "In 97 random steps of this kind, searched with one potential, a second search with twice the tries found a path more than 0.1 eV lower, or one with no barrier, in 16, where barriers averaged 0.9 eV. Three slower ones hadn't ended, and neither search can find a mechanism that wasn't among its routes.", "In our DFT code, a finer k-mesh moved barriers and reaction energies by under 0.01 eV on average (under 1%), and by 0.17 eV at most.", "Energies are electronic ones, extrapolated to no smearing, with no zero-point, thermal or entropy terms and no spin–orbit coupling. They hold for this slab and coverage, and the slab's size wasn't varied for this case."], "doubts": ["Some of these results are doubtful; see the notes after them."], "reacting_bonds": {"site_and_mechanism": "at an OH bonded to two Al, with the proton of a neighbour, an OH bonded to two Al", "bonds_to_form": ["H141–N161", "Sn155–O114"], "bonds_to_break": ["O121–H141"], "bonds_free_to_break_or_stay": ["Sn155–N161"]}, "outcome": "One saddle was found on the path.", "values": [{"quantity": "barrier", "definition": "The energy of the saddle less that of the adsorbed complex. The path itself starts 0.04 eV above the latter, and no barrier between those two was calculated.", "eV": {"r²SCAN+rVV10": 0.7, "HSE06-D3(BJ)": 0.78, "rev-vdW-DF2": 0.7, "RPBE": 1.13}, "agreement": "The slab's 3 methods with dispersion span 0.08 eV, or 11% of r²SCAN+rVV10's value.", "zero_point_term_to_add_eV": {"r²SCAN+rVV10": -0.11}}, {"quantity": "saddle's energy from the gas", "definition": "The energy of the saddle less that of the reactants apart. It's negative where the saddle lies below the gas's level.", "eV": {"r²SCAN+rVV10": -0.45, "HSE06-D3(BJ)": -0.46, "rev-vdW-DF2": -0.36, "RPBE": 1.58}, "agreement": "The slab's 3 methods with dispersion agree on the sign, and span 0.10 eV, or 22% of r²SCAN+rVV10's value. RPBE, without dispersion, has the opposite sign to r²SCAN+rVV10."}, {"quantity": "reverse barrier", "definition": "The energy of the saddle less that of the path's end.", "eV": {"r²SCAN+rVV10": 0.01, "HSE06-D3(BJ)": 0.01, "rev-vdW-DF2": 0.02, "RPBE": 0.04}, "agreement": "The slab's 3 methods with dispersion span 0.01 eV.", "zero_point_term_to_add_eV": {"r²SCAN+rVV10": -0.1}}, {"quantity": "largest rise", "definition": "Each method's own largest rise from one state to a later one, between the reactants and the products, among the states that it calculated. In r²SCAN+rVV10 it's from the adsorbed complex to the saddle.", "eV": {"r²SCAN+rVV10": 0.7, "HSE06-D3(BJ)": 0.78, "rev-vdW-DF2": 0.7, "RPBE": 1.58}, "agreement": "The slab's 3 methods with dispersion span 0.08 eV, or 11% of r²SCAN+rVV10's value.", "zero_point_term_to_add_eV": {"r²SCAN+rVV10": -0.11}}, {"quantity": "adsorption energy", "definition": "The energy of the adsorbed complex less that of the reactants apart. It's negative where the gas binds, before it reacts. Only places near the reacting sites were searched.", "eV": {"r²SCAN+rVV10": -1.15, "HSE06-D3(BJ)": -1.24, "rev-vdW-DF2": -1.06, "RPBE": 0.45}, "agreement": "The slab's 3 methods with dispersion agree on the sign, and span 0.18 eV, or 16% of r²SCAN+rVV10's value. RPBE, without dispersion, has the opposite sign to r²SCAN+rVV10."}, {"quantity": "reaction energy", "definition": "The energy of the products apart less that of the reactants apart. It's negative where the step releases energy. The surface after was relaxed from this path's end, and may not be in its lowest form.", "eV": {"r²SCAN+rVV10": -1.37, "HSE06-D3(BJ)": -1.5, "rev-vdW-DF2": -1.26, "RPBE": 0.0}, "agreement": "The slab's 3 methods with dispersion agree on the sign, and span 0.24 eV, or 18% of r²SCAN+rVV10's value."}, {"quantity": "reaction energy to the lowest product found", "definition": "The same equation's energy, to the lowest product of a separate search over sites and conformers, which a learned potential proposed and DFT relaxed. No path to that product was calculated. This case's series take this value. Its route or site, before it relaxed: at an OH bonded to two Al, with that group's own hydrogen, from a start that also touches an OH bonded to two Al. In it O114 is bonded to H135, Al110 and Al100; O121 is bonded to Al107, Al100 and Sn155; Sn155 is bonded to O121, N179, N170 and C156.", "eV": {"r²SCAN+rVV10": -1.42, "HSE06-D3(BJ)": -1.54, "rev-vdW-DF2": -1.32, "RPBE": -0.08}, "agreement": "The slab's 3 methods with dispersion agree on the sign, and span 0.22 eV, or 15% of r²SCAN+rVV10's value. RPBE, without dispersion, has the same sign as r²SCAN+rVV10."}, {"quantity": "reaction energy before anything leaves", "definition": "The energy of the path's end less that of the reactants apart.", "eV": {"r²SCAN+rVV10": -0.47, "HSE06-D3(BJ)": -0.47, "rev-vdW-DF2": -0.39, "RPBE": 1.54}, "agreement": "The slab's 3 methods with dispersion agree on the sign, and span 0.08 eV, or 17% of r²SCAN+rVV10's value. RPBE, without dispersion, has the opposite sign to r²SCAN+rVV10."}, {"quantity": "desorption energy of what leaves", "definition": "The energy of the products apart less that of the path's end. It includes the surface's relaxation afterwards, and no barrier to it was searched for.", "eV": {"r²SCAN+rVV10": -0.9, "HSE06-D3(BJ)": -1.02, "rev-vdW-DF2": -0.88, "RPBE": -1.54}, "agreement": "The slab's 3 methods with dispersion agree on the sign, and span 0.14 eV, or 16% of r²SCAN+rVV10's value. RPBE, without dispersion, has the same sign as r²SCAN+rVV10."}], "rate_constants": {"about": "log₁₀ of rates in s⁻¹ over one saddle at one site, by harmonic transition-state theory. Each takes its method's energies, and r²SCAN+rVV10's quantum vibrations of the atoms that the zero-point terms cover, with those under 50 cm⁻¹ raised to that. The spread is that of the methods with dispersion. It isn't the whole error, since tunnelling, other paths, anharmonic motion and the other atoms' entropy are left out. None is given where a barrier is too low for the theory, or from a molecule that the method binds by under 3kT. They haven't been checked against measurements, and aren't rates of growth or etching.", "tables": [{"of": "From the adsorbed complex over the saddle. The molecule can desorb instead, so this doesn't rank gases by how readily they react.", "rates": [{"celsius": 100, "log10_per_second": {"r²SCAN+rVV10": 4.8, "HSE06-D3(BJ)": 3.7, "rev-vdW-DF2": 4.8, "RPBE": null}, "spread_in_decades": 1.1}, {"celsius": 200, "log10_per_second": {"r²SCAN+rVV10": 6.5, "HSE06-D3(BJ)": 5.6, "rev-vdW-DF2": 6.5, "RPBE": null}, "spread_in_decades": 0.9}, {"celsius": 300, "log10_per_second": {"r²SCAN+rVV10": 7.6, "HSE06-D3(BJ)": 6.9, "rev-vdW-DF2": 7.7, "RPBE": null}, "spread_in_decades": 0.8}, {"celsius": 400, "log10_per_second": {"r²SCAN+rVV10": 8.4, "HSE06-D3(BJ)": 7.8, "rev-vdW-DF2": 8.4, "RPBE": null}, "spread_in_decades": 0.6}]}]}, "notes": ["HSE06-D3(BJ)'s exact exchange is on VASP's coarser grid (PRECFOCK = Fast). "], "states": {"about": "All of these are r²SCAN+rVV10's, unless a key names another method. An atom's number is its place in the cell, and a bonded neighbour is any atom within about 1.3 times the sum of the covalent radii, which at a saddle can be a mere contact. Energies count from the surface before the step, with any arriving gas far away. An imaginary wavenumber is from DFT's curvature along a direction that the optimiser's model gave, so its size is roughly a lower limit. Stiff vibrations are the harmonic ones above 1300 cm⁻¹, of the atoms around the reacting bonds alone. A slab's gap and edges are those of the whole thin slab at its k-points, surface states and underside included, so they aren't the material's own. Where a molecule has no bound empty level, its LUMO is a state of its box. The dipole is the whole cell's, and is positive where its positive end is on top. Bader's charges are from VASP's smooth valence density, in basins that critic2 found, and in tests lay up to 0.23 e from those of our DFT code (about 6% of Si's, and 10% of H's). ", "in_order": [{"state": "the surface before the step", "is": "a minimum", "lengths_Å": {"O121–H141": 0.96}, "stiff_vibrations_per_cm": [3805, 3869], "bonded_neighbours_Å": {"O114": "H135 0.96, Al110 1.83, Al100 1.94", "O121": "H141 0.96, Al107 1.82, Al100 1.93", "H141": "O121 0.96"}, "bader_charges_e": {"O114": -1.45, "O121": -1.47, "H141": 0.63}, "gap_eV": {"r²SCAN+rVV10": 4.96, "HSE06-D3(BJ)": 5.6}, "band_edges_from_the_vacuum_eV": {"r²SCAN+rVV10": {"highest_filled": -5.57, "lowest_empty": -0.6}, "HSE06-D3(BJ)": {"highest_filled": -6.36, "lowest_empty": -0.76}}, "dipole_e_Å": 0.85}, {"state": "the arriving gas", "is": "a molecule of SnC₇H₂₁N₃", "lengths_Å": {"Sn155–N161": 2.04}, "bonded_neighbours_Å": {"Sn155": "N179 2.03, N161 2.04, N170 2.04, C156 2.14", "N161": "C162 1.45, C160 1.45, Sn155 2.04"}, "bader_charges_e": {"Sn155": 1.95, "N161": -1.27}, "homo_lumo_gap_eV": {"r²SCAN+rVV10": 3.95, "HSE06-D3(BJ)": 4.54}}, {"state": "the adsorbed complex", "is": "a minimum off the path, the lowest that was found with the gas whole, which may lie at another site", "energy_eV": -1.15, "lengths_Å": {"Sn155–N161": 2.07, "N179–H141": 1.87, "N161–H134": 1.9}, "stiff_vibrations_per_cm": [3398, 3815], "bonded_neighbours_Å": {"H134": "O113 0.98", "H141": "O121 0.98", "Sn155": "N170 2.06, N161 2.07, N179 2.08, C156 2.13", "N161": "C160 1.46, C162 1.47, Sn155 2.07", "N179": "C180 1.46, C178 1.46, Sn155 2.08"}, "bader_charges_e": {"H134": 0.66, "H141": 0.66, "Sn155": 1.94, "N161": -1.22, "N179": -1.23, "sum over the atoms from the gas": 0.08}, "gap_eV": {"r²SCAN+rVV10": 3.84, "HSE06-D3(BJ)": 4.5}, "dipole_e_Å": 1.05}, {"state": "the path's start", "is": "a minimum", "energy_eV": -1.11, "lengths_Å": {"H141–N161": 1.77, "Sn155–O114": 3.23, "O121–H141": 0.99, "Sn155–N161": 2.08}}, {"state": "the saddle", "is": "a saddle", "energy_eV": -0.45, "lengths_Å": {"H141–N161": 1.22, "Sn155–O114": 2.25, "O121–H141": 1.27, "Sn155–N161": 2.2}, "angles_deg": {"O121–H141–N161": 172, "Sn155–N161–H141": 112, "N161–Sn155–O114": 79}, "imaginary_wavenumber_per_cm": 292, "stiff_vibrations_per_cm": [1322, 1549, 1605, 3301], "bonded_neighbours_Å": {"O114": "H135 0.98, Al110 1.87, Sn155 2.25", "O121": "Al107 1.78, Al100 1.82", "H141": "N161 1.22", "Sn155": "N179 2.09, N170 2.11, N161 2.20, C156 2.15, O114 2.25", "N161": "H141 1.22, C160 1.47, C162 1.47, Sn155 2.20"}, "bader_charges_e": {"O114": -1.44, "O121": -1.53, "H141": 0.58, "Sn155": 2.06, "N161": -1.22}, "gap_eV": {"r²SCAN+rVV10": 3.33, "HSE06-D3(BJ)": 4.0}, "dipole_e_Å": 0.68, "other_bonds_since_the_reactants": "Al100–O114 parted"}, {"state": "the path's end", "is": "a minimum", "energy_eV": -0.47, "lengths_Å": {"H141–N161": 1.09, "Sn155–O114": 2.19, "O121–H141": 1.51, "Sn155–N161": 2.25}, "stiff_vibrations_per_cm": [1398, 1486, 1540, 2285, 2918], "bonded_neighbours_Å": {"O114": "H135 1.00, Al110 1.89, Sn155 2.19", "O121": "Al107 1.77, Al100 1.80", "H141": "N161 1.09", "Sn155": "N179 2.09, N170 2.11, N161 2.25, C156 2.15, O114 2.19", "N161": "H141 1.09, C162 1.47, C160 1.47, Sn155 2.25"}, "bader_charges_e": {"O114": -1.44, "O121": -1.55, "H141": 0.58, "Sn155": 2.07, "N161": -1.24}, "gap_eV": {"r²SCAN+rVV10": 3.24, "HSE06-D3(BJ)": 4.03}, "dipole_e_Å": 0.8, "other_bonds_since_the_reactants": "Al100–O114 parted"}, {"state": "the surface after the step", "is": "a minimum", "lengths_Å": {"Sn155–O114": 1.95}, "stiff_vibrations_per_cm": [3205], "bonded_neighbours_Å": {"O114": "Al110 1.82, Al100 1.94, Sn155 1.95", "O121": "H135 0.99, Al107 1.80, Al100 1.88", "Sn155": "O114 1.95, N170 2.07, N179 2.08, C156 2.14"}, "bader_charges_e": {"O114": -1.44, "O121": -1.53, "Sn155": 2.05}, "gap_eV": {"r²SCAN+rVV10": 4.19, "HSE06-D3(BJ)": 4.75}, "band_edges_from_the_vacuum_eV": {"r²SCAN+rVV10": {"highest_filled": -4.84, "lowest_empty": -0.65}, "HSE06-D3(BJ)": {"highest_filled": -5.5, "lowest_empty": -0.75}}, "dipole_e_Å": 1.12, "other_bonds_since_the_reactants": "O121–H135 formed, and O114–H135 parted"}, {"state": "the leaving gas", "is": "a molecule of C₂H₇N", "lengths_Å": {"H141–N161": 1.01}, "stiff_vibrations_per_cm": [1474, 3485], "bonded_neighbours_Å": {"H141": "N161 1.01", "N161": "H141 1.01, C160 1.45, C162 1.45"}, "bader_charges_e": {"H141": 0.4, "N161": -1.13}, "homo_lumo_gap_eV": {"r²SCAN+rVV10": 5.09, "HSE06-D3(BJ)": 5.57}}]}, "structures": {"about": "Positions in Å of the reacting groups and the atoms that hold them, with the vacuum along +z. The slab is periodic in its plane, so two bonded atoms may be printed a cell apart. The minima and saddles are r²SCAN+rVV10's.", "the path's start": "Al100 1.79 5.20 11.45; Al107 -0.91 4.69 11.72; Al110 2.74 7.79 11.71; O114 1.62 6.72 12.66; O121 0.61 4.27 12.60; H135 0.81 7.25 12.61; H141 0.71 4.64 13.51; Sn155 1.25 6.89 15.87; C156 3.25 7.49 15.48; H157 3.69 7.91 16.39; H158 3.19 8.24 14.70; H159 3.83 6.63 15.14; C160 -0.61 4.52 15.67; N161 0.71 4.98 15.25; C162 1.73 4.03 15.68; H163 -0.75 4.50 16.76; H164 -1.39 5.14 15.21; H165 -0.75 3.49 15.31; H166 2.71 4.33 15.30; H167 1.51 3.05 15.24; H168 1.78 3.90 16.78; C169 -0.13 6.61 18.62; N170 1.12 6.88 17.93; C171 2.25 6.42 18.71; H172 -0.99 6.89 18.00; H173 -0.19 7.20 19.55; H174 -0.24 5.55 18.90; H175 3.19 6.57 18.18; H176 2.31 6.97 19.66; H177 2.18 5.35 18.97; C178 -1.45 8.30 15.59; N179 -0.03 8.42 15.30; C180 0.47 9.71 15.78; H181 -2.01 9.09 15.06; H182 -1.83 7.32 15.27; H183 -1.69 8.42 16.66; H184 1.52 9.84 15.49; H185 -0.12 10.52 15.33; H186 0.40 9.81 16.88", "the saddle": "Al100 1.81 5.05 11.25; Al107 -0.87 4.74 11.74; Al110 2.65 7.79 11.81; O114 1.63 6.94 13.12; O121 0.68 4.52 12.58; H135 1.09 6.13 12.97; H141 0.96 4.65 13.81; Sn155 1.59 6.99 15.37; C156 3.55 7.87 15.44; H157 3.66 8.33 16.42; H158 3.60 8.62 14.66; H159 4.35 7.13 15.32; C160 -0.19 4.49 15.60; N161 1.10 4.88 15.00; C162 2.18 4.05 15.53; H163 -0.21 4.67 16.67; H164 -1.00 5.04 15.11; H165 -0.35 3.42 15.43; H166 3.11 4.30 15.02; H167 1.95 2.99 15.32; H168 2.28 4.17 16.61; C169 0.32 6.67 18.29; N170 1.50 6.72 17.46; C171 2.67 6.34 18.21; H172 -0.58 6.88 17.71; H173 0.37 7.40 19.11; H174 0.18 5.67 18.76; H175 3.56 6.31 17.58; H176 2.88 7.04 19.04; H177 2.57 5.34 18.68; C178 -1.29 8.20 15.50; N179 0.11 8.46 15.19; C180 0.54 9.71 15.81; H181 -1.90 9.00 15.05; H182 -1.60 7.24 15.07; H183 -1.51 8.20 16.58; H184 1.56 9.95 15.50; H185 -0.12 10.52 15.49; H186 0.52 9.67 16.92", "the path's end": "Al100 1.81 5.05 11.25; Al107 -0.85 4.75 11.75; Al110 2.64 7.78 11.81; O114 1.62 6.92 13.15; O121 0.70 4.56 12.59; H135 1.13 6.06 12.99; H141 1.24 4.65 14.00; Sn155 1.69 7.08 15.33; C156 3.61 8.03 15.41; H157 3.67 8.54 16.38; H158 3.65 8.76 14.60; H159 4.45 7.33 15.35; C160 0.12 4.38 15.68; N161 1.36 4.87 15.06; C162 2.53 4.14 15.59; H163 0.13 4.55 16.76; H164 -0.73 4.90 15.23; H165 0.01 3.31 15.48; H166 3.42 4.45 15.04; H167 2.38 3.06 15.44; H168 2.64 4.34 16.66; C169 0.41 6.64 18.22; N170 1.59 6.79 17.41; C171 2.78 6.54 18.20; H172 -0.50 6.71 17.62; H173 0.34 7.41 19.01; H174 0.37 5.66 18.74; H175 3.68 6.60 17.59; H176 2.89 7.28 19.02; H177 2.77 5.55 18.68; C178 -1.23 8.17 15.51; N179 0.15 8.49 15.19; C180 0.54 9.74 15.83; H181 -1.89 8.95 15.08; H182 -1.51 7.20 15.09; H183 -1.44 8.16 16.59; H184 1.54 10.04 15.51; H185 -0.16 10.54 15.54; H186 0.54 9.68 16.93"}, "notes_on_the_results": {"doubts": ["What leaves is still bonded at the path's end (Sn155–N161), yet its leaving costs little or nothing. The surface's rearrangement afterwards probably hides that cost, so the desorption energy and the largest rise may be far too low.", "By the surface after the step, O114–H135 parted too. The equation doesn't show that, and the energies include it."]}, "run_times": ["search for the step's paths with the learned potential PET-MAD and D3(BJ) (186 atoms): 9,204 s on 16 vCPUs (AMD EPYC).", "first guesses at the step's saddles with the learned potential PET-MAD and D3(BJ) (186 atoms): 947 s on 16 vCPUs (AMD EPYC).", "searches for saddles and their ends with a learned potential, and not DFT, 3 runs (186 atoms): 32 to 357 s each on one shared H100.", "turning groups about their bonds, with no energies: 5 s on 4 vCPUs (AMD EPYC).", "relaxations with a learned potential, and not DFT, 2 runs (176 to 186 atoms): 46 to 69 s each on one shared H100.", "checks of the proposed structures with the learned potential PET-MAD and D3(BJ), 2 runs (186 atoms): 66 to 310 s each on 8 vCPUs (AMD EPYC, Intel Xeon).", "r²SCAN+rVV10 relaxation in VASP, with the learned potential PET-MAD choosing the steps, 10 runs (154 to 186 atoms): 493 to 2,038 s each on 32 vCPUs (AMD EPYC, Intel Xeon).", "r²SCAN+rVV10 single point in VASP, after a rough start in RPBE, 13 runs (154 to 186 atoms): 349 to 732 s each on 32 vCPUs (AMD EPYC, Intel Xeon).", "r²SCAN+rVV10 relaxation of a molecule in VASP, with the learned potential PET-MAD choosing the steps, 4 runs (10 to 32 atoms): 109 to 7,117 s each on 8 vCPUs (AMD EPYC, Intel Xeon).", "r²SCAN+rVV10 single point of a molecule in VASP, after a rough start in RPBE, 3 runs (10 to 32 atoms): 95 to 597 s each on 8 vCPUs (AMD EPYC, Intel Xeon).", "r²SCAN+rVV10 search for saddles and their ends in VASP, with the learned potential PET-MAD choosing the steps (186 atoms): 13,552 s on 32 vCPUs (AMD EPYC).", "search for the lowest product with the learned potential PET-MAD and D3(BJ) (186 atoms): 946 s on 16 vCPUs (AMD EPYC).", "rev-vdW-DF2 single point in VASP, after a rough start in RPBE, 6 runs (154 to 186 atoms): 285 to 1,030 s each on 16 vCPUs (AMD EPYC, Intel Xeon).", "RPBE single point in VASP, after a rough start in RPBE, 6 runs (154 to 186 atoms): 253 to 562 s each on 16 vCPUs (AMD EPYC, Intel Xeon).", "HSE06-D3(BJ) single point in VASP, after a rough start in RPBE, 6 runs (154 to 186 atoms): 426 to 1,289 s each on 32 vCPUs (AMD EPYC).", "rev-vdW-DF2 single point of a molecule in VASP, after a rough start in RPBE, 2 runs (10 to 32 atoms): 50 to 5,691 s each on 8 vCPUs (AMD EPYC).", "RPBE single point of a molecule in VASP, after a rough start in RPBE, 2 runs (10 to 32 atoms): 24 to 3,008 s each on 8 vCPUs (AMD EPYC).", "HSE06-D3(BJ) single point of a molecule in VASP, after a rough start in RPBE, 2 runs (10 to 32 atoms): 38 to 142 s each on 8 vCPUs (AMD EPYC).", "r²SCAN+rVV10 force constants by finite differences in VASP, 5 runs (154 to 186 atoms): 4,835 to 16,518 s each on 32 vCPUs (AMD EPYC).", "r²SCAN+rVV10 force constants by finite differences in VASP, 2 runs (10 to 32 atoms): 756 to 3,369 s each on 8 vCPUs (AMD EPYC)."]}